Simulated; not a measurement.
{"formula": "Sr3Pd8Ag", "space_group": "R3m", "property": "electric field gradients and quadrupole couplings", "method": {"name": "r²SCAN", "program": "our DFT code", "known_error": "In our tests on 74 crystals, 83 quadrupole couplings of various elements lay typically 10% from the measured ones, and within 25% four times in five, though small ones can be far off."}, "notes": ["The gradients are for atoms at rest. Vzz is the tensor's principal value of largest size. A coupling is the size of eQVzz/h, for the isotope's tabulated quadrupole moment Q (Stone, IAEA, INDC(NDS)-0833, 2021). A site's number counts its element's sites in the structure's order."], "caution": "Some of these results are doubtful; see the notes after them.", "structure": {"cell": {"a": 5.481, "c": 26.773}, "sites": [["Sr", "3a", 0, 0, 0], ["Sr", "3a", 0, 0, 0.1289], ["Sr", "3a", 0, 0, 0.5133], ["Pd", "3a", 0, 0, 0.317], ["Pd", "3a", 0, 0, 0.8173], ["Pd", "9b", 0.1671, 0.8329, 0.3994], ["Pd", "9b", 0.1667, 0.8333, 0.9018], ["Ag", "3a", 0, 0, 0.6362]], "relaxed_in": "r²SCAN", "starting_structure": "a calculated one from the Alexandria database"}, "values": {"sites": {"Sr1": {"Vzz_1e21_V_per_m2": 3.65, "asymmetry": 0.0, "isotope": "87Sr", "quadrupole_coupling_size_MHz": 26.9, "highest_NQR_line_MHz": 4.49}, "Sr2": {"Vzz_1e21_V_per_m2": 0.75, "asymmetry": 0.0, "isotope": "87Sr", "quadrupole_coupling_size_MHz": 5.52, "highest_NQR_line_MHz": 0.921}, "Sr3": {"Vzz_1e21_V_per_m2": -1.0, "asymmetry": 0.0, "isotope": "87Sr", "quadrupole_coupling_size_MHz": 7.41, "highest_NQR_line_MHz": 1.23}, "Pd1": {"Vzz_1e21_V_per_m2": -5.35, "asymmetry": 0.0, "Vzz_axis": "along c", "isotope": "105Pd", "quadrupole_coupling_size_MHz": 85.4, "highest_NQR_line_MHz": 25.6}, "Pd2": {"Vzz_1e21_V_per_m2": -10.7, "asymmetry": 0.0, "Vzz_axis": "along c", "isotope": "105Pd", "quadrupole_coupling_size_MHz": 170, "highest_NQR_line_MHz": 51.1}, "Pd3": {"Vzz_1e21_V_per_m2": -8.73, "asymmetry": 0.52, "Vzz_axis": "at 42° to its shortest bond (to Pd)", "isotope": "105Pd", "quadrupole_coupling_size_MHz": 139, "highest_NQR_line_MHz": 39.9}, "Pd4": {"Vzz_1e21_V_per_m2": -9.4, "asymmetry": 0.42, "Vzz_axis": "at 31° to its shortest bond (to Pd)", "isotope": "105Pd", "quadrupole_coupling_size_MHz": 150, "highest_NQR_line_MHz": 43.6}, "Ag": {"Vzz_1e21_V_per_m2": -1.71, "asymmetry": 0.0}}}, "ground_state": {"method": "r²SCAN", "program": "our DFT code", "energy_above_hull_meV_per_atom": 25, "magnetic_order": "none"}, "notes_on_the_results": {"notes": ["By Löwdin's projections, Pd2's d orbitals hold 9.38 electrons, and dxy + dx²−y² − (dxz + dyz)/2 − dz² is +0.09, with z along the axis of Vzz; Pd3's d orbitals hold 9.38 electrons, and dxy + dx²−y² − (dxz + dyz)/2 − dz² is +0.09, with z along the axis of Vzz; Pd4's d orbitals hold 9.38 electrons, and dxy + dx²−y² − (dxz + dyz)/2 − dz² is +0.09, with z along the axis of Vzz. These counts move charge from anions to cations, so they compare only between sites with like neighbours, and to about 0.03 electron. A positive imbalance makes Vzz more positive, but uneven p orbitals, which aren't counted, often outweigh it.", "The gradient at Pd1, Pd2, Pd3 and Pd4 is what is left of large parts that cancel. In our repeats of gradients over 0.3 × 10²¹ V/m² that passed our other checks, our DFT code's and VASP's sizes differed by over a quarter at 3 of 36 sites of Pd and 12 of 55 of Pt.", "At Sr1, Sr2, Sr3 and Ag, a coarser mesh of k-points may change the gradient by up to a quarter, or by 0.04 × 10²¹ V/m² where it is small."]}, "run_times": {"this_property": ["Our DFT code, r²SCAN single point with electric field gradients (12 atoms, 864 k-points): 25 s on 16 vCPUs (AMD EPYC).", "Our DFT code, r²SCAN single point with electric field gradients (12 atoms, 500 k-points): 45 s on 4 vCPUs (AMD EPYC).", "Our DFT code, r²SCAN single point (12 atoms, 500 k-points): 56 s on 4 vCPUs (AMD EPYC).", "Together these used 13 vCPU-minutes."]}}